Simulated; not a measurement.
{"material": "amorphous SiO₂/largely crystalline HfO₂ with an oxide layer of 50% Sc and 50% Y", "family": "dipole layers between amorphous silica and largely crystalline hafnia", "design": {"dopant": "Y", "codopant": "Sc", "share": 50}, "added_cations_1e14_per_cm2": {"Sc": 3.63, "Y": 3.63}, "method": "Learned potentials made this structure. NEP89 quenched the two films, and PET-MAD relaxed them, and then, with every mass set to 25 u, melted the middle of the stack at 5000 K, held it at 3200 K for 4.5 ps, cooled it to 1400 K in 9 ps and then to 100 K, and relaxed it. r²SCAN at 500 eV (PAW, Γ point, dipole correction) then relaxed it for up to 12 steps, towards 0.12 eV/Å. Atoms tagged 0 stayed where the potentials put them, and those tagged 2 moved as one body. The undoped stacks' and crystalline oxides' values were calculated beforehand in the DFT code, with the same PAW files. A threshold shift is the vacuum step of a blank, which is the same stack with a layer of HfO₂, less this stack's.", "check_against_measurements": "This method missed its check: for six elements, differences between mean shifts were 0.32 V off, where 0.25 was allowed and predicting no change gives 0.44. That supports a large change's direction, and not its size. The other quantities are unchecked. Measured with Sc alone, in other stacks: −0.05 V for a whole film of its oxide, with fixed charge taken out (Adachi et al., ECS Transactions 11(4), 157, 2007). Measured with Y alone, in other stacks: −0.14 V for 0.1 nm of its oxide, and −0.22 V for 0.7 nm (Zheng et al., IEEE Transactions on Electron Devices, 2022).", "limits": "There is no silicon channel, gate metal or fixed charge, and the layer was put at the interface by hand. The potentials have no explicit long-range electrostatics. PET-MAD's energies favour large dipoles more than r²SCAN's do, so it probably exaggerates differences between layers. The slab's free faces can set its gap. The melt's height is fixed by an assumed volume for each oxide, which the added thickness mostly repeats.", "note": "This is one small glass. Its step scatters from glass to glass by 0.6 to 1.2 V, depending on the layer, so only the mean of many is a prediction. A state's shares are as the DFT code divides it among the atoms, and another division would give other shares.", "zero_of_the_shifts": "The blank only adds HfO₂ to HfO₂, which should shift nothing, yet its vacuum step lies 0.26 ± 0.05 V from that of the stack with no layer, for an unknown cause. So the zero of these shifts is unsure by about that much, and those from the blank were mostly more negative than the measured ones.", "threshold_shift_of_all_cells_V": {"mean": -0.287, "standard_error": 0.081, "cells": 128, "mean_from_the_stack_with_no_layer": -0.023}, "r2SCAN": {"vacuum_step_hafnia_less_silica_eV": -1.416, "slab_gap_eV": 4.404, "highest_filled_state_shares": {"O": 0.95, "Si": 0.0, "Hf": 0.05, "Y": 0.0, "Sc": 0.0}, "lowest_empty_state_shares": {"O": 0.41, "Si": 0.0, "Hf": 0.57, "Y": 0.0, "Sc": 0.02}, "threshold_shift_V": -0.084, "largest_force_left_eV_per_angstrom": 0.26, "dopants": {"Sc": {"effective_coordination_number": 4.82, "oxygen_bond_angstrom": 2.059, "share_of_its_oxygens_on_Si": 0.53, "share_of_its_oxygens_on_Hf": 0.47}, "Y": {"effective_coordination_number": 5.75, "oxygen_bond_angstrom": 2.312, "share_of_its_oxygens_on_Si": 0.59, "share_of_its_oxygens_on_Hf": 0.55}}, "Si_O_Si_bridges": 38, "oxygens_on_one_Si": 20, "O_O_bonds": 0}, "structure_from_the_learned_potentials": {"cell_angstrom": [10.5, 10.5, 29.0], "elements": "O Si O O O O Si O O O Si O O O Si O O Si O Si O Si O O O Si O Si Si O Si Si O O O O Si O O O O O Si O O O O O Si Si Si Si O O O O O O O O Si O O Si Si Si O O Si O Si O O Hf O Hf Hf Hf Hf O Hf O Hf Hf O O Hf O Hf O Hf O Hf O O Hf O O O Hf O Hf O O O O O O O O O O Hf O O O O O O O O O O O Hf Hf Hf O Hf O O Hf O O O O Hf O Hf O Hf O O O Y O Sc Y O Sc Y O O O O O O Sc Y Sc O O O O", "tags": "01010000100110100100010101110100001000111101111011010101101111101001001111221122122112121211222211111221222112212122211112221221111212111222212111111111111111111111", "positions_angstrom": [[2.121, 7.28, 5.321], [6.196, 8.694, 10.051], [10.264, 1.556, 8.056], [2.318, 4.472, 17.545], [2.691, 8.242, 7.81], [8.355, 8.876, 6.876], [4.831, 10.38, 6.205], [0.05, 10.174, 6.095], [8.163, 3.229, 11.629], [6.27, 8.581, 8.443], [0.687, 0.964, 6.832], [2.961, 9.001, 11.57], [1.275, 2.459, 10.072], [10.127, 7.461, 5.692], [1.703, 7.934, 11.439], [0.096, 8.623, 8.108], [5.405, 4.219, 6.471], [5.942, 4.768, 10.008], [1.073, 3.748, 7.661], [0.381, 2.865, 8.815], [3.674, 9.359, 5.626], [8.84, 4.46, 10.743], [3.021, 3.514, 5.798], [5.53, 7.453, 10.809], [0.8, 4.905, 5.337], [3.202, 9.52, 16.575], [7.891, 7.556, 19.474], [6.65, 2.551, 11.586], [0.868, 6.426, 5.905], [5.957, 3.109, 10.212], [1.425, 3.586, 6.086], [3.498, 0.993, 8.427], [4.831, 1.484, 5.731], [4.603, 10.494, 7.797], [7.585, 9.062, 10.832], [6.742, 6.724, 6.714], [9.913, 8.779, 6.646], [4.023, 2.496, 8.029], [3.23, 0.762, 9.982], [4.014, 5.994, 16.185], [6.638, 9.414, 13.397], [7.531, 5.198, 10.078], [6.857, 8.356, 6.958], [1.814, 6.847, 12.64], [0.34, 8.794, 11.607], [9.724, 3.823, 9.53], [5.1, 5.128, 11.357], [1.055, 6.288, 7.523], [1.384, 2.229, 11.674], [5.474, 6.522, 12.15], [1.317, 7.613, 8.413], [10.102, 9.204, 12.971], [0.813, 2.128, 5.682], [9.637, 5.347, 11.862], [2.126, 0.716, 7.575], [7.018, 0.985, 11.605], [1.536, 0.703, 12.05], [6.137, 9.443, 5.962], [8.981, 10.373, 12.686], [1.583, 7.267, 9.969], [3.864, 10.328, 11.139], [2.518, 3.33, 12.158], [1.174, 6.889, 15.996], [5.452, 5.758, 7.084], [7.431, 10.014, 12.154], [3.242, 7.932, 6.293], [4.287, 6.706, 6.477], [5.23, 9.916, 10.436], [4.372, 2.923, 6.486], [5.309, 5.519, 8.691], [3.299, 4.564, 16.192], [4.109, 0.602, 12.544], [9.159, 1.984, 15.818], [9.64, 3.684, 19.538], [2.629, 3.416, 21.658], [4.379, 4.83, 22.144], [6.29, 8.964, 19.279], [2.485, 10.47, 13.696], [4.379, 10.077, 22.157], [6.133, 5.942, 21.864], [8.126, 0.789, 17.243], [9.628, 3.412, 21.662], [0.879, 4.828, 22.144], [0.845, 6.091, 17.794], [9.838, 7.602, 17.838], [2.628, 0.69, 21.861], [5.935, 4.967, 19.349], [4.378, 8.703, 23.629], [3.409, 7.84, 19.659], [7.875, 3.455, 23.616], [4.998, 1.765, 17.439], [4.284, 0.186, 16.414], [9.63, 2.161, 23.246], [2.628, 8.664, 21.674], [4.375, 3.458, 23.615], [0.88, 10.076, 22.157], [4.956, 3.28, 18.776], [1.585, 7.201, 19.205], [8.308, 9.872, 15.786], [8.235, 3.719, 16.569], [4.426, 9.574, 20.024], [7.881, 4.828, 22.147], [0.878, 6.262, 23.675], [7.978, 9.979, 20.025], [4.379, 1.019, 23.674], [6.126, 3.418, 21.66], [6.126, 8.665, 21.674], [0.928, 4.708, 19.901], [3.984, 4.98, 20.095], [0.88, 1.018, 23.676], [0.882, 3.456, 23.614], [9.805, 10.313, 18.023], [2.629, 7.409, 23.253], [6.355, 0.388, 18.199], [7.884, 6.262, 23.677], [9.629, 0.685, 21.866], [6.131, 0.69, 21.863], [2.555, 1.565, 14.608], [8.02, 6.999, 15.557], [3.141, 8.89, 15.036], [0.887, 9.835, 20.034], [9.63, 5.94, 21.859], [9.627, 8.661, 21.672], [4.379, 6.263, 23.673], [2.71, 3.48, 19.432], [7.878, 10.075, 22.159], [6.129, 2.166, 23.244], [7.854, 4.649, 20.05], [1.24, 0.578, 18.575], [3.039, 1.613, 18.553], [8.755, 4.294, 14.646], [2.63, 2.166, 23.243], [3.496, 8.501, 17.768], [2.628, 5.942, 21.859], [9.551, 7.913, 13.746], [6.727, 2.296, 16.461], [9.53, 8.792, 19.555], [7.879, 1.017, 23.679], [9.63, 7.408, 23.253], [0.879, 8.703, 23.629], [6.131, 7.411, 23.255], [6.566, 8.356, 17.321], [7.874, 8.702, 23.63], [5.245, 7.017, 19.363], [10.314, 8.764, 15.974], [0.12, 2.799, 12.57], [6.888, 8.627, 15.282], [1.08, 4.802, 12.965], [4.436, 6.847, 13.31], [7.864, 6.823, 17.574], [4.013, 2.85, 13.752], [4.216, 3.239, 16.043], [6.079, 2.856, 13.05], [0.691, 2.318, 19.295], [9.654, 4.859, 17.726], [8.6, 2.517, 18.307], [6.924, 6.39, 12.817], [8.524, 6.147, 13.732], [8.868, 2.224, 13.689], [3.042, 6.862, 14.682], [1.656, 10.058, 16.823], [0.573, 9.834, 14.118], [6.875, 5.034, 17.538], [2.491, 4.639, 14.705]]}, "structure_after_r2SCAN": {"cell_angstrom": [10.5, 10.5, 29.0], "elements": "O Si O O O O Si O O O Si O O O Si O O Si O Si O Si O O O Si O Si Si O Si Si O O O O Si O O O O O Si O O O O O Si Si Si Si O O O O O O O O Si O O Si Si Si O O Si O Si O O Hf O Hf Hf Hf Hf O Hf O Hf Hf O O Hf O Hf O Hf O Hf O O Hf O O O Hf O Hf O O O O O O O O O O Hf O O O O O O O O O O O Hf Hf Hf O Hf O O Hf O O O O Hf O Hf O Hf O O O Y O Sc Y O Sc Y O O O O O O Sc Y Sc O O O O", "tags": "01010000100110100100010101110100001000111101111011010101101111101001001111221122122112121211222211111221222112212122211112221221111212111222212111111111111111111111", "positions_angstrom": [[2.121, 7.28, 5.321], [6.324, 8.673, 10.028], [10.264, 1.556, 8.056], [2.765, 4.846, 17.195], [2.691, 8.242, 7.81], [8.355, 8.876, 6.876], [4.831, 10.38, 6.205], [0.05, 10.174, 6.095], [8.226, 3.37, 11.563], [6.27, 8.581, 8.443], [0.687, 0.964, 6.832], [2.912, 9.054, 11.565], [1.319, 2.43, 10.008], [10.127, 7.461, 5.692], [1.659, 8.014, 11.396], [0.096, 8.623, 8.108], [5.405, 4.219, 6.471], [6.048, 4.88, 9.985], [1.073, 3.748, 7.661], [0.381, 2.865, 8.815], [3.674, 9.359, 5.626], [8.919, 4.571, 10.664], [3.021, 3.514, 5.798], [5.959, 7.276, 10.703], [0.8, 4.905, 5.337], [3.698, 9.897, 16.161], [8.346, 8.121, 19.191], [6.784, 2.595, 11.357], [0.868, 6.426, 5.905], [6.018, 3.235, 10.074], [1.425, 3.586, 6.086], [3.498, 0.993, 8.427], [4.831, 1.484, 5.731], [4.603, 10.494, 7.797], [7.756, 9.145, 10.649], [6.742, 6.724, 6.714], [9.913, 8.779, 6.646], [4.023, 2.496, 8.029], [3.331, 0.739, 9.98], [4.32, 6.432, 15.811], [6.826, 9.889, 13.116], [7.632, 5.292, 9.961], [6.857, 8.356, 6.958], [1.587, 7.003, 12.665], [0.346, 8.975, 11.334], [9.777, 3.869, 9.495], [5.386, 5.095, 11.5], [1.055, 6.288, 7.523], [1.387, 2.396, 11.619], [5.645, 6.602, 12.144], [1.317, 7.613, 8.413], [10.187, 9.602, 12.643], [0.813, 2.128, 5.682], [9.671, 5.55, 11.721], [2.126, 0.716, 7.575], [7.102, 1.082, 10.971], [1.623, 0.89, 12.041], [6.137, 9.443, 5.962], [9.143, 10.816, 12.265], [1.61, 7.258, 9.96], [3.892, 10.304, 11.167], [2.457, 3.582, 12.004], [1.46, 7.252, 15.713], [5.452, 5.758, 7.084], [7.602, 10.293, 11.788], [3.242, 7.932, 6.293], [4.287, 6.706, 6.477], [5.247, 9.711, 10.575], [4.372, 2.923, 6.486], [5.309, 5.519, 8.691], [3.705, 4.966, 15.817], [4.158, 0.705, 12.49], [9.704, 2.454, 15.625], [10.098, 4.099, 19.129], [3.118, 3.948, 21.212], [4.868, 5.362, 21.698], [6.774, 9.484, 18.865], [2.578, 10.893, 13.748], [4.868, 10.609, 21.711], [6.622, 6.474, 21.418], [8.558, 1.206, 16.926], [10.117, 3.944, 21.216], [1.368, 5.359, 21.698], [1.312, 6.476, 17.541], [10.301, 7.928, 17.653], [3.118, 1.222, 21.415], [6.383, 5.35, 18.94], [4.867, 9.235, 23.183], [3.954, 8.273, 19.271], [8.364, 3.987, 23.171], [5.429, 2.198, 16.931], [4.691, 0.638, 15.897], [10.119, 2.693, 22.8], [3.117, 9.196, 21.228], [4.865, 3.99, 23.169], [1.369, 10.608, 21.711], [5.352, 3.682, 18.35], [2.144, 7.677, 18.81], [8.678, 10.548, 15.217], [8.716, 4.165, 16.243], [4.917, 10.043, 19.618], [8.37, 5.36, 21.701], [1.368, 6.794, 23.229], [8.474, 10.576, 19.535], [4.869, 1.551, 23.228], [6.615, 3.95, 21.214], [6.616, 9.197, 21.228], [1.387, 5.183, 19.478], [4.442, 5.468, 19.643], [1.369, 1.55, 23.23], [1.371, 3.988, 23.169], [10.264, 10.633, 17.494], [3.118, 7.941, 22.807], [6.725, 0.883, 17.787], [8.374, 6.794, 23.232], [10.118, 1.217, 21.42], [6.62, 1.222, 21.418], [2.645, 2.143, 14.383], [8.766, 7.425, 15.407], [3.548, 9.185, 14.7], [1.358, 10.391, 19.567], [10.12, 6.472, 21.414], [10.116, 9.193, 21.227], [4.868, 6.795, 23.227], [3.209, 3.887, 18.997], [8.367, 10.607, 21.713], [6.619, 2.698, 22.799], [8.344, 5.192, 19.606], [1.692, 1.05, 18.033], [3.496, 2.016, 18.075], [9.296, 4.729, 14.365], [3.119, 2.698, 22.797], [4.046, 8.993, 17.413], [3.117, 6.474, 21.413], [9.253, 8.488, 13.346], [7.23, 2.695, 15.949], [10.01, 9.293, 19.161], [8.369, 1.548, 23.233], [10.12, 7.94, 22.807], [1.368, 9.235, 23.183], [6.62, 7.943, 22.809], [7.221, 8.907, 16.912], [8.364, 9.234, 23.185], [5.801, 7.462, 18.889], [10.531, 9.009, 15.7], [0.093, 2.913, 12.484], [7.49, 9.01, 14.794], [0.992, 4.841, 13.134], [4.347, 7.083, 12.863], [8.302, 7.232, 17.358], [4.186, 3.203, 13.356], [4.662, 3.68, 15.596], [6.287, 2.663, 12.887], [1.161, 2.779, 18.789], [10.111, 5.243, 17.381], [8.945, 2.93, 18.013], [6.911, 6.65, 13.148], [8.782, 6.503, 13.423], [8.823, 2.266, 13.661], [3.131, 7.212, 14.357], [2.139, 10.48, 16.293], [0.724, 9.96, 13.847], [7.289, 5.445, 17.139], [2.779, 4.978, 14.445]]}, "run_times": ["melt and quench of 2 cells with the learned potential PET-MAD, 64 runs (164 atoms): 2,066 to 5,312 s each on 4 vCPUs (AMD EPYC, Intel Xeon).", "r²SCAN relaxation, 128 runs (164 atoms): 88 to 698 s each on 16 vCPUs (AMD EPYC, Intel Xeon).", "HSE06 single point, 4 runs (164 atoms): 453 to 908 s each on 16 vCPUs (AMD EPYC, Intel Xeon)."]}